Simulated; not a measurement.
{"formula": "Rh6Ir2Zn", "space_group": "C2/m", "property": "electric field gradients and quadrupole couplings", "method": {"name": "r²SCAN", "program": "dft", "known_error": "These runs use's own PAW data, which differ from the ground state's."}, "notes": ["The gradients are for atoms at rest. Vzz is the tensor's principal value of largest size. A coupling is the size of eQVzz/h, for the isotope's tabulated quadrupole moment Q (Stone, IAEA, INDC(NDS)-0833, 2021). A site's number counts its element's sites in the structure's order.", "Spin–orbit coupling is left out, which can move the gradients at and beside Ir. In our tests it moved some heavy elements' by next to nothing, and Bi's in Bi₂Se₃ by over half."], "caution": "Some of these results are doubtful; see the notes after them.", "structure": {"cell": {"a": 8.493, "b": 3.806, "c": 8.076, "beta": 108.06}, "sites": [["Rh", "4i", 0.0016, 0, 0.3305], ["Rh", "4i", 0.3335, 0, 0.4444], ["Rh", "4i", 0.3344, 0, 0.1083], ["Ir", "4i", 0.3272, 0, 0.7739], ["Zn", "2a", 0, 0, 0]], "relaxed_in": "r²SCAN", "starting_structure": "a calculated one from the Alexandria database"}, "values": {"sites": {"Rh1": {"Vzz_1e21_V_per_m2": 2.38, "asymmetry": 0.2}, "Rh2": {"Vzz_1e21_V_per_m2": 1.32, "asymmetry": 0.99}, "Rh3": {"Vzz_1e21_V_per_m2": 1.28, "asymmetry": 0.41}, "Ir": {"Vzz_1e21_V_per_m2": -5.21, "asymmetry": 0.42, "Vzz_axis": "at 57° to its shortest bond (to Rh)", "isotope": "191Ir", "quadrupole_coupling_size_MHz": 103, "highest_NQR_line_MHz": 52.9}, "Zn": {"Vzz_1e21_V_per_m2": 0.6, "asymmetry": 0.81, "isotope": "67Zn", "quadrupole_coupling_size_MHz": 1.76, "highest_NQR_line_MHz": 0.481}}}, "ground_state": {"method": "r²SCAN", "program": "dft", "energy_above_hull_meV_per_atom": 52, "magnetic_order": "none"}, "notes_on_the_results": {"notes": ["By Löwdin's projections in the DFT code, Ir's d orbitals hold 7.89 electrons, and dxy + dx²−y² − (dxz + dyz)/2 − dz² is +0.03, with z along the axis of Vzz. These counts move charge from anions to cations, so they compare only between sites with like neighbours, and to about 0.03 electron. A positive imbalance makes Vzz more positive, but uneven p orbitals, which aren't counted, often outweigh it.", "The gradient at Ir is less sure than the known error says.", "At Rh1, Rh2, Rh3 and Zn, a coarser mesh of k-points may change the gradient by up to a quarter, or by 0.04 × 10²¹ V/m² where it is small.", "Where the asymmetry is near 1, Vzz's sign and axis say little."]}, "run_times": {"this_property": ["r²SCAN single point with electric field gradients (9 atoms, 3,456 k-points): 2.6 min on 16 vCPUs (Intel Xeon).", "r²SCAN single point with electric field gradients on a coarser k-mesh as a check (9 atoms, 1,600 k-points): 3.4 min on 4 vCPUs (Intel Xeon).", "r²SCAN single point (9 atoms, 768 k-points): 28 s on 16 vCPUs (Intel Xeon).", "Together these used 63 vCPU-minutes."]}}